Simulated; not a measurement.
{"formula": "NaAgMnTe3", "space_group": "P2_1/m", "property": "plasma frequency and Fermi velocity", "method": {"name": "r²SCAN+rVV10", "program": "The DFT code and BoltzTraP2 26.3.1", "known_error": "In our tests on 28 metals, its plasma frequencies missed the measured ones by 13% in the median and were mostly too high, most of all in the magnets Fe and FeSn, at 1.7 and 2.6 times the measured."}, "notes": ["BoltzTraP2 interpolated the bands from 495 irreducible k-points. The sums over the Fermi surface are at 300 K, without spin–orbit coupling. The plasma frequency is Drude's, unscreened. All electrons are taken to have one mean free path λ, which isn't calculated. Correlations that make electrons heavier are left out.", "These are the figures of the magnetic order that is given, and can change much with that order.", "The remaining notes are on the crystal's structure and ground state.", "r²SCAN+rVV10 can give a metal moments that are too large, or that the real one lacks, and can choose the wrong order."], "values": {"plasma_frequency_eV": 2.29, "rms_fermi_velocity_1e5_m_per_s": 4.0, "resistivity_times_mean_free_path_1e-16_ohm_m2": 40.0, "lowest_plasma_frequency_eV": 1.34, "highest_plasma_frequency_eV": 3.16, "resistivity_times_mean_free_path_along_best_axis_1e-16_ohm_m2": 22.4, "resistivity_times_mean_free_path_along_worst_axis_1e-16_ohm_m2": 107, "spin_polarisation_of_current_percent": 55}, "structure": {"cell": {"a": 8.381, "b": 4.045, "c": 9.515, "beta": 104.03}, "sites": [["Na", "2e", 0.1991, 0.25, 0.2685], ["Ag", "2e", 0.0644, 0.25, 0.599], ["Mn", "2e", 0.6761, 0.25, 0.1524], ["Te", "2e", 0.116, 0.25, 0.8969], ["Te", "2e", 0.554, 0.25, 0.8549], ["Te", "2e", 0.7186, 0.25, 0.4511]], "relaxed_in": "r²SCAN+rVV10", "starting_structure": "a calculated one from the Alexandria database"}, "ground_state": {"method": "r²SCAN+rVV10", "program": "dft", "energy_above_hull_meV_per_atom": 61, "magnetic_order": "ferromagnetic"}, "notes_on_the_results": {"notes": ["The plasma frequency is 3.16 eV along b, 1.98 at 2° from [101] and 1.34 at 5° from [10−1], with a root mean square of 2.29.", "The resistivity times λ is 22.4 × 10⁻¹⁶ Ω m² along b, 47.6 at 2° from [101] and 107 at 5° from [10−1], with a harmonic mean of 40.0.", "The mean plasma frequency is 2.01 eV for the majority spin and 1.08 eV for the minority spin, which add in squares. In these sums the two spins have 0.22 and 0.10 states per eV and atom, with root-mean-square velocities of 4.26 and 3.36 × 10⁵ m/s. With one relaxation time, the current's spin polarisation is 55%, in favour of the majority spin."]}, "run_times": {"this_property": ["r²SCAN+rVV10 single point with band energies, 5 runs (12 atoms, 288 k-points, spin-polarised): from 39 s (bands at 320 k-points) to 2.4 min (bands at 495 k-points) on 16 vCPUs, summing to 6.7 min.", "BoltzTraP2, band interpolation and Boltzmann transport, 3 runs (12 atoms): from 4 s (12 bands, 72 irreducible k-points) to 7 s (13 bands, 495 irreducible k-points) on 4 vCPUs (AMD EPYC), summing to 15 s.", "Together these used 1.8 vCPU-hours."]}}